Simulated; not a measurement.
{"formula": "Y2ZnO4", "space_group": "C2/m", "property": "Seebeck coefficient against doping and temperature", "of": {"carriers": "holes"}, "method": {"name": "Boltzmann equation at a constant relaxation time, on r²SCAN's bands with spin–orbit coupling", "program": "The DFT code and BoltzTraP2 26.3.1", "known_error": "In our only tests with gaps over 1 eV in r²SCAN, on three oxides and TiCoSb, whose gaps reach 2.2 eV, it fell short of all 14 measured coefficients, typically by a third. Our checks add no k-points between the lines that a note describes, so a value can occasionally be off by several times what they show, above all where many bands cross near an edge, as in a supercell."}, "notes": ["Each mass is that of one parabolic band with as many holes and the same conductivity or Seebeck coefficient.", "The values without an axis are for grains of all orientations side by side. In so low a symmetry the axes are the conductivity's principal ones, which are found anew at each doping and temperature.", "While one sign of carrier conducts, the coefficient depends on how the relaxation time changes with energy, and not on its length. The second set of values has scattering in proportion to the density of states, which in doped crystals missed measurements by more, nearly always falling short, and sometimes had the wrong sign.", "Doping only moves the Fermi level in the static crystal's bands, which is crude at 10²¹ per cm³. Phonon drag and polarons are left out, and whether the crystal can be so doped or so heated isn't calculated.", "The remaining notes are on the crystal's structure and ground state.", "The gap in r²SCAN is typically 20 to 30% too narrow, by our tests."], "caution": "Some of these results are doubtful; see the notes after them.", "values": {"net_doping_per_cm3": [1e+18, 1e+19, 1e+20, 1e+21], "seebeck_coefficient_microvolt_per_K": {"300 K": [600, 402, 211, 61], "600 K": [695, 497, 302, 133], "900 K": [768, 570, 374, 194]}, "seebeck_coefficient_with_scattering_by_density_of_states_microvolt_per_K": {"300 K": [544, 347, 161, 6], "600 K": [631, 433, 237, 55], "900 K": [689, 491, 293, 105]}, "seebeck_coefficient_by_axis_microvolt_per_K": {"best conducting": {"300 K": [597, 399, 207, 43], "600 K": [675, 477, 280, 98], "900 K": [735, 536, 339, 154]}, "second": {"300 K": [605, 407, 216, 71], "600 K": [712, 514, 319, 156], "900 K": [791, 593, 397, 218]}, "third": {"300 K": [603, 406, 219, 114], "600 K": [748, 550, 358, 197], "900 K": [825, 626, 430, 244]}}, "conductivity_over_relaxation_time_1e18_per_ohm_m_s": {"300 K": [0.013, 0.13, 1.3, 8.7], "600 K": [0.0095, 0.094, 0.91, 7.0], "900 K": [0.0066, 0.066, 0.65, 5.5]}, "conductivity_over_relaxation_time_by_axis_1e18_per_ohm_m_s": {"best conducting": {"300 K": [0.025, 0.25, 2.4, 15], "600 K": [0.016, 0.16, 1.6, 11], "900 K": [0.01, 0.1, 0.98, 7.6]}, "second": {"300 K": [0.011, 0.11, 1.1, 7.7], "600 K": [0.0083, 0.083, 0.81, 6.7], "900 K": [0.0064, 0.064, 0.63, 5.7]}, "third": {"300 K": [0.0041, 0.041, 0.38, 3.3], "600 K": [0.0036, 0.036, 0.36, 3.5], "900 K": [0.0033, 0.033, 0.33, 3.2]}}, "fermi_level_below_the_valence_band_top_eV": {"300 K": [-0.12, -0.06, 0.01, 0.13], "600 K": [-0.3, -0.18, -0.06, 0.09], "900 K": [-0.52, -0.34, -0.16, 0.04]}, "conductivity_mass_in_electron_masses": {"300 K": [2.1, 2.1, 2.2, 3.2], "600 K": [3.0, 3.0, 3.1, 4.1], "900 K": [4.2, 4.3, 4.3, 5.1]}, "seebeck_mass_in_electron_masses": {"300 K": [2.3, 2.3, 2.3, 2.1], "600 K": [2.4, 2.4, 2.4, 2.6], "900 K": [2.8, 2.8, 2.8, 3.0]}, "highest_power_factor_over_relaxation_time_1e10_W_per_m_K2_s": {"300 K": 6.1, "600 K": 13, "900 K": 21}, "doping_at_that_power_factor_per_cm3": {"300 K": 2e+20, "600 K": 6e+20, "900 K": 1e+21}, "seebeck_coefficient_at_that_power_factor_microvolt_per_K": {"300 K": 163, "600 K": 161, "900 K": 194}, "gap_of_these_bands_eV": 3.53}, "structure": {"cell": {"a": 13.357, "b": 3.541, "c": 9.724, "beta": 121.08}, "sites": [["Y", "4i", 0.1132, 0, 0.4517], ["Y", "4i", 0.3433, 0, 0.1874], ["Zn", "4i", 0.349, 0, 0.7898], ["O", "4i", 0.0809, 0, 0.6544], ["O", "4i", 0.2548, 0, 0.3677], ["O", "4i", 0.298, 0, 0.9326], ["O", "4i", 0.4546, 0, 0.7211]], "relaxed_in": "r²SCAN", "starting_structure": "a guess, made by putting other elements into another crystal's structure, and relaxing or resizing it with learned potentials"}, "ground_state": {"method": "r²SCAN", "program": "dft", "energy_above_hull_meV_per_atom": 63, "magnetic_order": "none"}, "notes_on_the_results": {"notes": ["The bands have a gap of 3.53 eV, against a gap of 3.54 eV without spin–orbit coupling.", "Within 0.3 eV of their top, the valence bands have maxima at Γ (one valley), at the zone-boundary point k = (1, 0, 0) (one valley, 0.16 eV lower), at a point near k = (0.99, 0.31, −0.5) (2 valleys, 0.26 eV lower) and at Γ (one valley, 0.28 eV lower). Here k is in the reciprocal axes of the conventional cell. Valleys with a barrier of under 15 meV between them count as one. Where two bands cross, the interpolation can make the crossing look like a valley.", "The sums count the calculated bands' states within 1.2 eV of the band edges, with BoltzTraP2's limit on the Fermi function's argument (fd._FD_XMAX) set to 60. For the second set, our script finds the mean squared velocity at each energy in bins of 0.005 meV, on up to eight randomly shifted k-meshes.", "BoltzTraP2 interpolated the bands from 1,450 k-points that symmetry leaves distinct, and misses further points near the edges by about 1 meV. The crystal's lattice planes lie up to 8.3 Å apart, so each k-point near a band edge was put on a line of 16 across the zone, at right angles to those planes. As a check, the sums were repeated with lines of half as many, and with a Fourier series that is smoother from one line to the next, each time with other random shifts. That changes the given tables of Seebeck coefficients and conductivities by 1% or less, with a coefficient's size taken as at least 86 μV/K and at most 500.", "The highest power factor is sought among the dopings of 10¹⁷ to 10²¹ per cm³ that give the coefficient the carriers' own sign, and leave the Fermi level within 0.5 eV of the gap. At 900 K it is still rising at one of those limits."]}, "run_times": {"this_property": ["r²SCAN+SOC single point with band energies, 3 runs (14 atoms, 54 k-points): from 9 s (bands at 5 k-points) to 22 s (bands at 64 k-points) on 16 vCPUs (AMD EPYC), summing to 48 s.", "r²SCAN+SOC single point with band energies, 6 runs (14 atoms, 54 k-points): from 41 s (bands at 225 k-points) to 1.8 min (bands at 224 k-points) on 16 vCPUs (Intel Xeon), summing to 6.1 min.", "BoltzTraP2, band interpolation and Boltzmann transport, 3 runs (14 atoms, 10 bands): from 19 s (730 irreducible k-points) to 30 s (1,450 irreducible k-points) on 4 vCPUs (AMD EPYC), summing to 76 s.", "BoltzTraP2, band interpolation and search for valleys (14 atoms, 10 bands, 111 irreducible k-points): 3 s on 4 vCPUs (AMD EPYC).", "Together these used 1.9 vCPU-hours."]}}